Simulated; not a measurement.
{"formula": "Sb2Te2Se", "space_group": "R-3m", "property": "relaxed structure and ground state", "method": {"name": "B3LYP", "program": "dft", "in_general": "The crystal is relaxed with density functional theory in a plane-wave PAW code, using B3LYP, a hybrid functional that was fitted to molecules, with a fifth of exact exchange, with spin. DFT starts from a learned potential's guess (PET-MAD or PET-OMat) where that lies near the starting structure, and from the starting structure too where the guess goes far. A few collinear magnetic orders are tried wherever a moment survives, and the relaxation keeps the starting symmetry unless such an order lowers it. All this is at 0 K, for perfectly ordered crystals, without zero-point energy, spin–orbit coupling, a Hubbard U or long-range dispersion forces. Here r²SCAN relaxes each crystal first and searches its magnetic orders. B3LYP then relaxes it again on a coarser k-mesh, and its energy is corrected to the usual mesh by the change that r²SCAN shows between the two. In HSE06, where we tested it, that leaves an error of about 2 meV per atom in an insulator, and up to 20 in a metal. Where both functionals give a crystal no moments and a gap of over 0.15 eV, and r²SCAN shows that the coarser mesh displaces its structure, that is corrected in the same way.", "caveats": ["Spin–orbit coupling, which is left out, may narrow this gap. In our tests on 257 tellurides, pooled over methods from PBE and r²SCAN to hybrids and G₀W₀, it took 0.2 eV off the gap in the median, and up to 0.6."]}, "caution": "Some of these results are doubtful; see the notes after them.", "values": {"volume_Å3_per_atom": 50.65, "density_g_per_cm3": 3.79, "band_gap_eV": 1.36, "least_direct_gap_eV": 1.63, "magnetic_order": "none"}, "structure": {"cell": {"a": 4.295, "c": 47.546}, "sites": [["Sb", "6c", 0, 0, 0.3722], ["Te", "6c", 0, 0, 0.2585], ["Se", "3a", 0, 0, 0]], "relaxed_in": "B3LYP", "starting_structure": "a measured one from the Crystallography Open Database", "before_relaxation": {"space_group": "R-3m", "cell": {"a": 4.188, "c": 29.937}, "sites": [["Sb", "6c", 0, 0, 0.3942], ["Te", "6c", 0, 0, 0.2146], ["Se", "3a", 0, 0, 0]]}}, "measured": ["The calculation began from the structure of COD 9007591 (Anderson and Krause, Acta Crystallographica B, 1974, doi:10.1107/S0567740874004729)."], "notes_on_the_results": {"notes": ["Relaxed Sb₂Te₂Se: space group R-3m, 5 atoms in the primitive cell, 50.65 Å³ per atom, 3.79 g/cm³", "Neighbours: Sb has 3 Te at 3.01 Å and 3 Se at 3.09 Å [SbTe₃Se₃ octahedron]. Te has 3 Sb at 3.01 Å. Se has 6 Sb at 3.09 Å.", "The strongest bonds, judged by their lengths, form layers.", "DFT ends in this structure both from the starting structure and from a learned potential's guess. Those two relaxations were in r²SCAN, from whose result B3LYP went on.", "Elemental Sb couldn't be calculated in B3LYP, so there is no formation energy.", "Magnetism: no moments.", "r²SCAN had relaxed the crystal to 32.34 Å³ per atom.", "Band gap (B3LYP): 1.36 eV, indirect, from a point near k = (0.04, 0.04, 0) to Γ. At their nearest, the two edges' k-points lie 0.13 Å⁻¹ apart. The least direct gap is 1.63 eV, at Γ. Spin–orbit coupling, which is left out, may narrow this gap. In our tests on 257 tellurides, pooled over methods from PBE and r²SCAN to hybrids and G₀W₀, it took 0.2 eV off the gap in the median, and up to 0.6. On this structure r²SCAN's gap is 0.76 eV, from a point near k = (0.04, 0.21, 1.23) to Γ, and its least direct gap is 1.03 eV. Here k is in the reciprocal axes of the conventional cell."], "on_the_method": {"caveats": ["Its layers, chains or molecules are all but unbound in this functional, so its volume probably depends on where the relaxation stopped."]}}, "run_times": {"this_calculation": ["r²SCAN single point, 4 runs (5 atoms): from 5 s (64 k-points, spin-polarised) to 7 s (200 k-points, cell with vacuum) on 4 vCPUs (AMD EPYC), summing to 23 s.", "r²SCAN relaxation, 3 runs (5 atoms): from 8 s (100 k-points, 6 steps) to 37 s (338 k-points, 6 steps) on 4 vCPUs (AMD EPYC), summing to 54 s.", "B3LYP relaxation, 2 runs (5 atoms): 51 s (49 k-points, cell with vacuum, 6 steps) and 93 s (50 k-points, 21 steps) on 16 vCPUs.", "r²SCAN single point with band energies, 3 runs (5 atoms, 98 k-points, cell with vacuum): from 7 s (bands at 14 k-points) to 12 s (bands at 73 k-points) on 4 vCPUs (AMD EPYC), summing to 30 s.", "B3LYP single point (5 atoms, 100 k-points): 14 s on 16 vCPUs (AMD EPYC).", "B3LYP single point with band energies (5 atoms, 100 k-points, bands at 4 k-points): 23 s on 16 vCPUs (AMD EPYC).", "Together these used 55 vCPU-minutes."]}}